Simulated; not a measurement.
{"formula": "TaMn2", "space_group": "P6_3/mmc", "property": "relaxed structure and ground state", "method": {"name": "PBE+D3", "program": "dft", "in_general": "The crystal is relaxed with density functional theory in a plane-wave PAW code, using PBE+D3, with spin. That is PBE, a GGA functional, with the D3(BJ) correction for dispersion forces. DFT starts from a learned potential's guess (PET-MAD or PET-OMat) where that lies near the starting structure, and from the starting structure too where the guess goes far. A few collinear magnetic orders are tried wherever a moment survives, and the relaxation keeps the starting symmetry unless such an order lowers it. All this is at 0 K, for perfectly ordered crystals, without zero-point energy, spin–orbit coupling or a Hubbard U."}, "values": {"volume_Å3_per_atom": 12.88, "density_g_per_cm3": 12.5, "formation_energy_eV_per_atom": -0.274, "band_gap_eV": 0.0, "magnetic_order": "antiferromagnetic", "net_spin_moment_μB_per_formula_unit": 0.0, "largest_atomic_spin_moment_μB": 0.86}, "structure": {"cell": {"a": 4.767, "c": 7.853}, "sites": [["Ta", "4f", "1/3", "2/3", 0.0638], ["Mn", "2a", 0, 0, 0], ["Mn", "6h", 0.8282, 0.6564, 0.25]], "relaxed_in": "PBE+D3", "starting_structure": "a calculated one from the Materials Project", "before_relaxation": {"space_group": "P6_3/mmc", "cell": {"a": 4.952, "c": 7.869}, "sites": [["Ta", "4f", "1/3", "2/3", 0.0603], ["Mn", "2a", 0, 0, 0], ["Mn", "6h", 0.8301, 0.6602, 0.25]]}}, "notes_on_the_results": {"notes": ["Relaxed TaMn₂: space group P6_3/mmc, 12 atoms in the primitive cell, 12.88 Å³ per atom, 12.50 g/cm³", "Neighbours: Ta has 12 Mn at 2.80 Å and 4 Ta (1 at 2.92 and 3 at 2.93 Å). Mn1 has 6 Mn at 2.42 Å and 6 Ta at 2.80 Å [icosahedron]. Mn2 has 6 Mn (2 at 2.31, 2 at 2.42 and 2 at 2.46 Å) and 6 Ta at 2.80 Å [icosahedron].", "Formation energy: −0.274 eV per atom, from bcc Ta (space group Im-3m) and antiferromagnetic γ-Mn (space group I4/mmm, not its usual form).", "Magnetism: antiferromagnetic, with no net moment. Spins are opposed in 2/3 of the Mn2–Mn2 pairs at 2.31 Å and in none of the Mn1–Mn2 pairs at 2.42 Å. The moments within atomic spheres, whose radii are about 0.4 of each atom's shortest bond and so grow with it, are Mn1 ±0.86; Mn2 ±0.66 and ±0.52 μB. DFT often gives a metal weak moments that the real one lacks, so these may not be real.", "This is the lowest state found from 33 collinear starts. On the structure relaxed from parallel spins, rougher runs with fewer k-points give the states these energies in meV per Mn, by the share of Mn2–Mn2 pairs that are opposed: this order (2/3 at 2.31 Å), −4.9; parallel (0.3 to 0.6 μB on Mn), 0; no moments, +1.2. With each relaxed and with the full k-points, this state lies 6.4 meV per Mn below parallel spins.", "This order strains the crystal by up to 0.2% and shifts atoms by up to 0.02 Å, which is averaged out in the structure above.", "Band gap (PBE+D3): none, so it is a metal. The density of states at the Fermi level, averaged over about 0.1 eV, is 1.15 per eV per atom."]}, "run_times": {"this_calculation": ["PBE+D3 single point, 20 runs (12 atoms): from 6 s (75 k-points, spin-polarised) to 64 s (320 k-points, spin-polarised, light settings) on 4 vCPUs, summing to 8.0 min.", "PBE+D3 single point, 6 runs (spin-polarised): from 14 s (24 atoms, 120 k-points, light settings) to 46 s (12 atoms, 320 k-points, light settings) on 16 vCPUs, summing to 3.3 min.", "PBE+D3 relaxation, 7 runs (spin-polarised): from 13 s (12 atoms, 320 k-points, 6 steps) to 45 s (24 atoms, 128 k-points, 8 steps) on 16 vCPUs (Intel Xeon), summing to 3.2 min.", "PBE+D3 single point, 4 runs (12 atoms, 320 k-points, spin-polarised, light settings): 25 s to 9.6 min each on 4 vCPUs, summing to 16 min.", "PBE+D3 single point, 18 runs (spin-polarised, light settings): from 31 s (24 atoms, 160 k-points) to 10 min (12 atoms, 320 k-points) on 16 vCPUs, summing to 56 min.", "PBE+D3 single point with band energies (24 atoms, 378 k-points, bands at 158 k-points, spin-polarised): 88 s on 16 vCPUs (Intel Xeon).", "s-dftd3, D3 dispersion energies at several volumes (12 atoms): 2 s on 4 vCPUs (AMD EPYC).", "Together these used 19 vCPU-hours."]}}